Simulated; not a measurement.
{"formula": "Sr2AuBi", "space_group": "Fm-3m", "property": "electronic permittivity and Born charges", "method": {"name": "HSE06 perturbation theory, with the ions held, on the structure from r²SCAN+rVV10", "program": "dft", "known_error": "In our tests of HSE06 on 19 crystals without moments, the electronic permittivity was typically 2% from the measured one, and at worst 35% too low."}, "notes": ["The indices and the reflectance, at normal incidence, hold well below the gap and above the vibrations, and the polarisability is by Clausius and Mossotti's relation.", "The structure's stability wasn't tested in HSE06.", "The values leave out spin–orbit coupling.", "The remaining notes are on the crystal's structure and ground state.", "Without spin–orbit coupling, the gap in r²SCAN+rVV10 of a compound of Pb, Bi or Po can be far wider than the real one, as it is in PbTe and Bi₂Te₃.", "With spin–orbit coupling a gap in r²SCAN+rVV10 is usually too narrow, so it needn't be nearer the real one than the gap without."], "caution": "Some of these results are doubtful; see the notes after them.", "structure": {"cell": {"a": 7.91}, "sites": [["Sr", "8c", 0.25, 0.25, 0.25], ["Au", "4a", 0, 0, 0], ["Bi", "4b", 0.5, 0.5, 0.5]], "relaxed_in": "r²SCAN+rVV10", "starting_structure": "a calculated one from the Materials Project"}, "values": {"electronic_permittivity": 22.5, "refractive_index": 4.74, "principal_refractive_indices": [4.739, 4.739, 4.739], "birefringence": 0.0, "reflectance_below_the_gap": 0.424, "electronic_polarisability_Å3_per_formula_unit": 25.9, "electronic_permittivity_tensor": [[22.5, 0, 0], [0, 22.5, 0], [0, 0, 22.5]], "born_charges_e": [{"site": "Sr", "mean": 2.7}, {"site": "Au", "mean": -0.92}, {"site": "Bi", "mean": -4.49}]}, "ground_state": {"method": "r²SCAN+rVV10", "program": "dft", "energy_above_hull_meV_per_atom": 39, "magnetic_order": "none"}, "notes_on_the_results": {"notes": ["Where the gap without exact exchange is narrow or closed, as it is here, HSE06's electronic permittivity can be far off."]}, "run_times": {"this_property": ["HSE06 single point (4 atoms, 4×4×4 k-mesh): 13 s on 16 vCPUs (Intel Xeon).", "HSE06 DFPT permittivity and Born charges with their ground state (4 atoms, 4×4×4 k-mesh, 14×14×14 k-mesh for the field's response in a reduced basis, 26×26×26 k-mesh for the sum of the electric susceptibility, 3×3×3 k-mesh for the exact exchange in that response): 5.9 min on 16 vCPUs (Intel Xeon).", "Together these used 98 vCPU-minutes."]}}